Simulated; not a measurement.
{"formula": "Bi2MnSe4", "space_group": "C2/m", "property": "band gap and magnetic moments under pressure", "method": {"name": "r²SCAN+rVV10, from cells of slightly less and more volume with the shape and atoms relaxed, at 0 K", "program": "dft", "known_error": "In our tests of r²SCAN on nine mostly stiff crystals without moments, the gap's dE/d ln V was on average 1.0 eV from the measured one and its dE/dP 7 meV per GPa, though a soft crystal's error per GPa can be many times that, and those tests say nothing of a magnet's slopes."}, "notes": ["The slopes leave out spin–orbit coupling, which can change them.", "The remaining notes are on the crystal's structure and ground state.", "Without spin–orbit coupling, the gap in r²SCAN+rVV10 of a compound of Pb, Bi or Po can be far wider than the real one, as it is in PbTe and Bi₂Te₃.", "With spin–orbit coupling a gap in r²SCAN+rVV10 is usually too narrow, so it needn't be nearer the real one than the gap without.", "r²SCAN+rVV10 can choose the wrong magnetic order, or give one to a crystal that really has none."], "caution": "The crystal's structure or ground state is in some doubt; see the notes after the results.", "values": {"gap_slope_with_pressure_meV_per_GPa": -57.5, "gap_slope_with_log_volume_eV": 2.08, "least_direct_gap_slope_with_log_volume_eV": 1.23, "log_moment_slope_with_log_volume": 0.09, "hydrostatic_bulk_modulus_GPa": 36.1}, "structure": {"cell": {"a": 13.221, "b": 4.057, "c": 15.274, "beta": 115.54}, "sites": [["Bi", "4i", 0.2201, 0, 0.3714], ["Bi", "4i", 0.3518, 0, 0.1398], ["Mn", "2a", 0, 0, 0], ["Mn", "2c", 0, 0, 0.5], ["Se", "4i", 0.0144, 0, 0.1747], ["Se", "4i", 0.1663, 0, 0.6797], ["Se", "4i", 0.3425, 0, 0.9561], ["Se", "4i", 0.4015, 0, 0.557]], "relaxed_in": "r²SCAN+rVV10", "starting_structure": "a calculated one from the Materials Project"}, "ground_state": {"method": "r²SCAN+rVV10", "program": "dft", "energy_above_hull_meV_per_atom": 1, "band_gap_eV": 1.0, "band_gap_with_spin_orbit_eV": 0.55, "magnetic_order": "antiferromagnetic"}, "notes_on_the_results": {"notes": ["With 2% less and more volume (steps of 0.02 in ln V), and the shape and atoms relaxed, in the same magnetic order, the pressure changes by +0.79 and −0.66 GPa, which is a bulk modulus of 36.1 GPa. Each 1% of volume changes a by 0.26%, b by 0.19% and c by 0.48%, and the angles too.", "The r²SCAN+rVV10 gap changes by −43 meV when squeezed and by +40 meV when stretched, so dE/d ln V is 2.08 eV and dE/dP is −57.5 meV per GPa.", "The least direct gap changes by −28 meV when squeezed and by +22 meV when stretched, so its dE/d ln V is 1.23 eV and its dE/dP is −34.1 meV per GPa.", "The integral of the spin density's size, which is 0.70 μB per atom, changes by −0.19% when squeezed and by +0.17% when stretched, so d ln m/d ln V is 0.09.", "The remaining notes are on the crystal's structure and ground state.", "The ground state's band edges weren't searched for again with spin–orbit coupling, so its gap with that may be too wide."]}, "run_times": {"this_property": ["r²SCAN+rVV10 relaxation in a fixed cell, 9 runs (28 atoms, 72 k-points, spin-polarised): from 2.1 min (4 steps) to 3.5 min (7 steps) on 16 vCPUs (AMD EPYC), summing to 24 min.", "r²SCAN+rVV10 single point with band energies, 3 runs (28 atoms, 72 k-points, bands at 50 k-points, spin-polarised): 69 to 83 s each on 16 vCPUs (AMD EPYC), summing to 3.8 min.", "Together these used 7.3 vCPU-hours."]}}